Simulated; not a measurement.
{"film": "Mo", "face": "Mo(321)", "precursor": "MoH2Cp2", "co_reactants": ["H2O"], "abbreviations": {"CpH": "cyclopentadiene, C5H6", "Cp": "cyclopentadienyl, C5H5"}, "about": "A calculated cycle of thermal atomic layer deposition (ALD), in growth on one face of the film itself, so it says nothing of nucleation on another material. Its values are calculated, and use a measurement only where they say so. The precursor and the process may never have been tried, and volatility wasn't calculated. * marks an adsorbed species, (g) a gas and (s) a solid. Formulas show which atoms are joined, and no multiple bonds.", "caveat": "In rev-vdW-DF2's tests of this slab with Cl, CO and an adatom, a finer k-mesh than the energies' moved an energy of adsorption by up to 0.02 eV (0.9%), a wider cell (where the site was the same) by 0.010 eV (0.5%), and more held layers by 0.007 eV (0.4%), where the percentages are of those energies' mean size.", "series": ["Thermal ALD on Mo(321) with H2O, in which the metal's precursor changes", "Thermal ALD on Mo(321) from MoH2Cp2, in which the co-reactant changes", "Thermal ALD from MoH2Cp2 and H2O, in which the film or its face changes"], "conditions": "MoH2Cp2 at 10 Pa for 2 s, then H2O at 100 Pa for 10 s, each followed by 5 s in vacuum.", "method": {"slab": "The slab was cut from the crystal at rev-vdW-DF2's lattice (a = 3.149 Å), and is 8.2 Å thick, with its lowest 45% of atoms held. It has narrow (110) terraces, between close-packed steps.", "dft": "Plane-wave PAW DFT in our DFT code. Each adsorbed fragment and each step was calculated alone on a slab about 11 to 14 Å wide. Learned potentials proposed poses and paths, and rev-vdW-DF2 gave the structures and the adsorbates' harmonic vibrations. r²SCAN+rVV10, optB88-vdW and RPBE are single points on those. optB88-vdW is close kin to rev-vdW-DF2, so their agreement shows little. RPBE has no dispersion, and can leave a molecule unbound on those structures, which acts as a false barrier to its landing, so its kinetics means little for bulky precursors.", "network": "The steps were listed by rule: the loss of each ligand, the scissions of small fragments, chosen transfers of H and of ligands, and the ways to volatile products. A step outside that list may be faster. A metal complex or silane that any of our cycles doses is taken only in the pose in which it lands, even where a step makes it on the face. Some have a form that is lower by 0.2 to about 2 eV, so such a step can be far too slow. A larger ligand breaks down only by the one or two routes that a rough search with the learned potential PET-MAD found easiest, and takes H in one order. That choice matters: for one Ru precursor, adding other cycles' carbon fragments cut the growth 7 to 600 times, and the precursor's own deposition thousands of times.", "rates": "Harmonic transition-state theory, on the adsorbates' own modes less a saddle's lowest, with those under 50 cm⁻¹ raised to that, and ideal gases with their full entropy. There's no tunnelling, and equivalent paths count once. Diffusion and a molecule's landing in its adsorbed state are assumed to have no barrier. An atom joins or leaves a solid, with no barrier, as a bare adatom. On a flat face a lone one usually lies well above the solid, so the last ligand may leave more easily at a real step or island. A metal atom can also do so with one of the face's O, as at a kink, and in a further run with one halogen. Either can give etching, which may or may not be real. Where DFT's layers of a compound film's own elements, or of Al or Zn, gather into islands, atoms also pass straight between those and the solids, which can speed etching as well as growth, though a step's values are a lone adatom's. Other atoms first have to leave theirs.", "simulation": "Our own mean-field rate equations, with 15 sites a nm² and nothing fitted to measurements, ran from the clean face for up to 100 cycles. Residues can go on building up for thousands, so even a growth that isn't marked as still changing may later fall, or stop. By-products never return, one with a metal, Si or B but no C or H leaves no faster than its vapour pressure in that functional allows (where it isn't also a reactant, and the calculated solids and 100 Pa of O2 can make it up; RPBE's is often many powers of ten above the others', and can give false etching), and the face keeps its structure. In a cycle, residues stay on top and block the face, and a solid that their chemical potentials favour is only noted. The precursor was also run by itself, on the steps that all its cycles on this face share, and once more with its metal's carbides, nitrides, oxides and phosphides free to grow and one atomic layer of the film within reach. Any carbon of its own can also become graphite, with no barrier, in a third such run, and in no other. In those three its own O, and its N except on a nitride, are crowded as its other fragments are. No other solid has a surface of its own, so the model can miss the growth of an oxide that ends a real window. The cycles ended sooner only where they repeated exactly, or were very slow to integrate. Any others are marked as still changing if their deposit varied by over 5% plus 0.005 atoms a nm² in the last 30, unless they swing. A swing's mean can depend on the time steps. Bare foreign adatoms that are under 1e-20 a site name no solid, unless the face also holds islands of them, or bare carbon chains.", "crowding": "A fragment's binding weakens as in DFT's layers of it, or of one with the same two or more atoms other than H, and steeply beyond the densest, which a small cell can make too sharp for a large ligand. Any other, and NH3, is raised by the layer's spreading pressure times its van der Waals footprint, and if it's volatile by at most its binding. Any attraction in DFT's layers is left out, unless single atoms gather into islands. A gas with a calculated vapour pressure counts as volatile above 1e-4 Pa, a sharp switch that can itself start or stop the growth. Only this cycle's own layers lend their curves, so another cycle on this face may crowd the same fragment differently. A molecule that may lie on top of the layer takes almost no room, so one that evaporates slowly can pile up past a layer. A metal complex's saddle is raised as its reactants are, and any other by the mean of its two sides. There are no hydrogen bonds between unlike species, so NH3 and H2O are hindered too much. In 5678 of our rev-vdW-DF2 calculations of a fragment or a saddle in a layer of another, made after this rule was chosen, the mean rise was 0.52 eV, and 0.80 eV by this rule, whose mean error was 0.50 eV (77% of the rises' mean size). 40% of those layers were of O, CO, Cl or F, and 75% on pure metals. A full layer can jam, since a step's products need their whole size in it, which can give a false lack of growth. Growth can be very sensitive to those sizes: making one residue 7% smaller cut one cycle's a hundredfold, and giving fragments that differ only in H their own sizes, in place of one, moved some onsets by over 200 K, in several functionals alike. The model also assumes that H crowds only H, that bare metal atoms crowd only each other, that a co-reactant's own O, N, halogen, Si, B, Al or Zn species crowd only each other (but for O beside a halide or oxide precursor), and that all the rest crowd each other. In DFT's layers those groups do crowd each other. The assumption stands in for a real layer's defects and for reactions on top of it, so the groups' amounts can add up to more than a real face holds. One further run has a single group. Where a layer was calculated in two cells, and its lone fragment binds more strongly in the wider one than in the narrower, that gain is left out, as is any smaller repulsion."}, "checks_against_measurements": ["This model missed our pass mark against published processes (70% of each outcome right, and temperatures within 50 K, better than guessing their median and 75% in order). So did an earlier version, whose cases guided its changes. It ran at its own doses, on flat faces, and is fitted to no case, but wasn't built blind to any. Growth counted, self-limited or not, at any temperature that the paper tried, unless one foreign solid stayed favoured. The figures are rev-vdW-DF2's. Its new cases are too few for a pass. Of 6 processes that grew the metal, it grew it in 3, but all of those are just old cases with one more dose. In 6 that grew an oxide or a nitride, it grew no metal, but nothing else either. For 7 precursors, its temperatures of decomposition were a mean 219 K from the published ones (42% of the absolute temperature; +162 K with its sign), or 120 K (23%; +40 K) if their carbon can become graphite, against 85 K for guessing their median. Many of the published ones are only upper bounds, and one is disputed. On the old cases, which are no test of the changes, it grew the metal in 19 of the 24 that did (RPBE in 4, and rev-vdW-DF2 in 2 if every adsorbate crowds every other), and wrongly in 3 of the 11 that didn't. It was off by 78 K (16%; +58 K) in 18 lowest reported temperatures of growth, against 47 K for guessing, and by 267 K (50%; +255 K) in 8 of decomposition, or 126 K (24%; +37 K) with graphite, against 86 K. Temperatures outside 50 to 650 °C count as those ends, and without graphite 9 of the 15 precursors didn't decompose below 650 °C. Most of the processes that grew the metal burn the ligands of Ru, Rh or Ir, and none confirms the model's growth from a chloride, or of a silicide or an aluminide.", "Against the tabulated enthalpies of 26 whole reactions of 12 precursors (halides, carbonyls and RuO₄), for each molecule of precursor, the mean absolute error was 1.57 eV (47% of the mean size) in rev-vdW-DF2, 1.59 (47%) in r²SCAN+rVV10, 1.94 (57%) in optB88-vdW and 1.76 (52%) in RPBE. Every one was too far uphill in every method, so the methods' spread doesn't show this error. VASP repeated three of them in all but RPBE, and was a further 0.05 to 0.36 eV uphill (2% to 13% of the error). In rev-vdW-DF2, 93 differences between them of over 0.3 eV (5.1 on average) were 15% off, and 95% had the right sign. So rev-vdW-DF2 missed our pass mark (0.5 eV and 15%). For 3 that burn two precursors' ligands, the mean absolute error was 5.53 eV (8.9% of the mean size) in rev-vdW-DF2, 4.46 (7.1%) in r²SCAN+rVV10, 5.67 (9.1%) in optB88-vdW and 4.88 (7.8%) in RPBE. So rev-vdW-DF2 missed our pass mark (the same).", "Against 15 barriers of small molecules on Ru, Rh, Ir and NiAl, derived from measurements (three are those of functionals that match molecular beams, one of them RPBE), the mean absolute error was 0.41 eV (46% of the mean size) in rev-vdW-DF2, 0.50 (55%) in r²SCAN+rVV10, 0.35 (39%) in optB88-vdW and 0.16 (18%) in RPBE. On average rev-vdW-DF2 put the 7 from the gas 0.56 eV (77%) too low, the 5 splittings on the surface 0.29 eV (31%) too low and the 3 recombinations 0.28 eV (22%) too high. In rev-vdW-DF2, 29 differences between them of over 0.2 eV (0.87 on average) were 58% off, and 86% had the right sign. So rev-vdW-DF2 missed our pass mark (0.2 eV and 25%, with differences under 50% off and 85% right in sign). RPBE met it. Trends between faces are barely tested. No measured case had a halogen, a precursor or a large ligand, or was on Mo or a silicide.", "Against 9 binding energies of H, O and small molecules on Ru, Rh and Ir, derived from measurements, the mean absolute error was 0.33 eV (29% of the mean size) in rev-vdW-DF2, 0.49 (43%) in r²SCAN+rVV10, 0.33 (29%) in optB88-vdW and 0.29 (25%) in RPBE. In rev-vdW-DF2, all of them were too strong. RPBE's error is mostly that of NH₃ and two alkanes, which it binds too weakly or not at all. In rev-vdW-DF2, 7 differences between them of over 0.2 eV (0.61 on average) were 25% off, and 100% had the right sign. So rev-vdW-DF2 missed our pass mark (0.2 eV and 25%, with differences under 50% off and 85% right in sign). Trends between faces are barely tested. No measured case had a halogen, a precursor or a large ligand, or was on Mo or a compound."], "this_network": {"fragments": 59, "steps": {"with a saddle": 86, "with no saddle on their lowest proposed path": 3, "with an estimated top": 3, "left out for want of a value": 1}, "layers": 12, "left_out": ["MoH2Cp2* + H* → MoHCp2* + H2*"]}, "how_steps_are_given": "Each functional's list is the reaction energy and the barrier (electronic, in eV), and log10 of the rate constant per second at 200, 300 and 400 °C. All are for the bare face, and count from reactants that lie apart, so crowding changes them. A rate is the constant times each reactant's coverage, and a landing's is for one site at its dose's pressure. The bonds and the prefactor are rev-vdW-DF2's, and the prefactor goes with the electronic barrier at 300 °C. The lists of fastest steps rank only scissions, chosen transfers and desorption, and not additions or most other reverse steps, which may be faster.", "cycle": {"simulation": "rev-vdW-DF2's at 375 °C", "outcome": "self-limited growth", "its last cycle's balance for each Mo atom, to two figures, without traces but with side reactions, which an endless supply of gas can make huge": "MoH2Cp2(g) + 16 H2O(g) → Mo(s) + 6.2 CO2(g) + 3.8 CO(g) + 22 H2(g)", "route": "One closed route along that cycle's net flows, for one unit of Mo. Others run beside it, so its net reaction needn't be the balance.", "net": {"reaction": "MoH2Cp2(g) + 20 H2O(g) → Mo(s) + 10 CO2(g) + 26 H2(g)", "electronic energy, and free energy at 200, 300 and 400 °C with each gas at 1 bar, in eV": {"rev-vdW-DF2": [8.04, -3.93, -5.51, -7.16], "r²SCAN+rVV10": [10.07, -1.89, -3.47, -5.13], "optB88-vdW": [6.94, -5.03, -6.61, -8.26], "RPBE": [7.07, -4.9, -6.48, -8.13]}, "agreement": "The functionals agree on the sign at 300 °C, where they differ by up to 3.14 eV, or 57% of its mean size.", "by_other_methods": {"about": "Enthalpy at 298 K, partly from measurement. The gases and the solid's free atoms are in each method, in Gaussians, with rev-vdW-DF2's vibrations. The atoms condense by their elements' measured enthalpies of sublimation (CRC Handbook, 2000), and a compound forms from its elements in rev-vdW-DF2. It has no spin–orbit coupling, whose lowering of a heavy atom would put deposition further downhill. No rate or simulation uses it. Against the tabulated enthalpies of 12 reductions of gaseous halides and oxides by H₂, the mean absolute error was 0.46 eV (20% of the mean size) in ωB97M-V, 0.55 (23%) in ωB97M(2) and 0.35 (15%) in CCSD(T). So ωB97M-V missed our pass mark (0.5 eV and 15%). On the 26 reactions by which the slabs' methods were checked, the mean absolute error was 0.72 eV (21% of the mean size) in ωB97M-V, 0.85 (25%) in ωB97M(2) and 0.32 (9.4%) in CCSD(T). On the 3 that burn ligands, the mean absolute error was 1.68 eV (2.7% of the mean size) in ωB97M-V, 1.68 (2.7%) in ωB97M(2) and 0.32 (2.1%) in CCSD(T) (on the 1 that gave a value). No scored case had Rh or Ir.", "enthalpy_at_25_°C_eV": {"CCSD(T)": 7.09, "ωB97M-V": 6.81, "ωB97M(2)": 6.63}}}, "doses": [{"dose": "MoH2Cp2", "sum": "MoH2Cp2(g) → Mo(s) + 6 H2(g) + 4 C2* + 2 C*", "steps": [{"step": "MoH2Cp2(g) → MoH2Cp2*", "rev-vdW-DF2": [-4.55, 0.0, 3.7, 3.7, 3.7], "r²SCAN+rVV10": [-5.07, 0.0, 3.7, 3.7, 3.7], "optB88-vdW": [-4.32, 0.0, 3.7, 3.7, 3.7], "RPBE": [-2.2, 0.0, 3.7, 3.7, 3.7]}, {"step": "MoH2Cp2* → MoH2(Cp)* + (Cp)*", "rev-vdW-DF2": [-1.69, 0.01, 12.4, 12.5, 12.5], "r²SCAN+rVV10": [-1.85, 0.0, 12.5, 12.6, 12.6], "optB88-vdW": [-1.55, 0.0, 12.8, 12.8, 12.7], "RPBE": [-1.5, 0.0, 13.0, 13.0, 12.9], "bonds_at_the_saddle": "Mo–C 2.85 Å", "log10_prefactor": 12.6}, {"step": "MoH2(Cp)* → MoH(Cp)* + H*", "rev-vdW-DF2": [-0.13, 0.26, 10.7, 11.1, 11.5], "r²SCAN+rVV10": [-0.17, 0.28, 10.4, 10.9, 11.3], "optB88-vdW": [-0.17, 0.26, 10.6, 11.1, 11.4], "RPBE": [-0.21, 0.26, 10.6, 11.1, 11.4], "bonds_at_the_saddle": "Mo–H 3.14 Å", "log10_prefactor": 13.4}, {"step": "MoH(Cp)* → Mo(Cp)* + H*", "rev-vdW-DF2": [-0.07, 0.18, 12.0, 12.2, 12.4], "r²SCAN+rVV10": [-0.07, 0.18, 11.9, 12.2, 12.4], "optB88-vdW": [-0.09, 0.18, 12.0, 12.2, 12.4], "RPBE": [-0.11, 0.16, 12.2, 12.4, 12.6], "bonds_at_the_saddle": "Mo–H 2.37 Å", "log10_prefactor": 13.8}, {"step": "Mo(Cp)* → Mo(cyclo[CCHCHCHCH])* + H*", "rev-vdW-DF2": [-0.52, 0.48, 9.5, 10.2, 10.7], "r²SCAN+rVV10": [-0.58, 0.54, 8.8, 9.7, 10.2], "optB88-vdW": [-0.55, 0.51, 9.2, 9.9, 10.5], "RPBE": [-0.54, 0.54, 8.9, 9.7, 10.3], "bonds_at_the_saddle": "C–H 1.61 Å", "log10_prefactor": 14.4}, {"step": "Mo(cyclo[CCHCHCHCH])* → Mo* + cyclo[CCHCHCHCH]*", "rev-vdW-DF2": [0.09, 0.52, 6.5, 7.6, 8.4], "r²SCAN+rVV10": [0.08, 0.54, 6.3, 7.5, 8.3], "optB88-vdW": [-0.08, 0.36, 8.2, 9.0, 9.6], "RPBE": [-0.39, 0.11, 10.9, 11.3, 11.5], "bonds_at_the_saddle": "Mo–C 2.69 Å", "log10_prefactor": 12.2}, {"step": "(Cp)* → cyclo[CCHCHCHCH]* + H*", "rev-vdW-DF2": [-0.28, 0.66, 6.9, 8.0, 8.7], "r²SCAN+rVV10": [-0.35, 0.7, 6.6, 7.7, 8.4], "optB88-vdW": [-0.29, 0.69, 6.7, 7.7, 8.5], "RPBE": [-0.28, 0.68, 6.7, 7.8, 8.6], "bonds_at_the_saddle": "C–H 1.63 Å", "log10_prefactor": 13.8}, {"step": "cyclo[CCHCHCHCH]* → CHCHCHCHC*", "times": "2", "rev-vdW-DF2": [-0.5, 1.06, 3.4, 5.1, 6.3], "r²SCAN+rVV10": [-0.57, 1.11, 2.9, 4.7, 6.0], "optB88-vdW": [-0.32, 1.24, 1.4, 3.5, 4.9], "RPBE": [0.07, 1.59, -2.3, 0.4, 2.3], "bonds_at_the_saddle": "C–C 1.92 Å", "log10_prefactor": 14.4}, {"step": "CHCHCHCHC* → CHCHC* + C2H2*", "times": "2", "rev-vdW-DF2": [-0.55, 0.79, 5.2, 6.6, 7.6], "r²SCAN+rVV10": [-0.65, 0.81, 5.0, 6.4, 7.4], "optB88-vdW": [-0.61, 0.78, 5.3, 6.7, 7.6], "RPBE": [-0.88, 0.73, 5.9, 7.2, 8.1], "bonds_at_the_saddle": "C–C 1.94 Å", "log10_prefactor": 13.6}, {"step": "CHCHC* → CHC* + CH*", "times": "2", "rev-vdW-DF2": [-0.34, 0.89, 4.5, 6.1, 7.2], "r²SCAN+rVV10": [-0.42, 0.95, 3.9, 5.5, 6.7], "optB88-vdW": [-0.24, 1.05, 2.9, 4.7, 6.0], "RPBE": [-0.14, 1.14, 2.0, 3.9, 5.4], "bonds_at_the_saddle": "C–C 1.87 Å", "log10_prefactor": 13.9}, {"step": "C2H2* → CHC* + H*", "times": "2", "rev-vdW-DF2": [-0.31, 0.71, 7.3, 8.4, 9.2], "r²SCAN+rVV10": [-0.37, 0.75, 6.9, 8.1, 8.9], "optB88-vdW": [-0.28, 0.79, 6.4, 7.7, 8.6], "RPBE": [-0.19, 0.89, 5.4, 6.8, 7.9], "bonds_at_the_saddle": "C–H 1.55 Å", "log10_prefactor": 14.6}, {"step": "CHC* → C2* + H*", "times": "4", "rev-vdW-DF2": [-0.21, 0.73, 6.6, 7.7, 8.6], "r²SCAN+rVV10": [-0.31, 0.73, 6.5, 7.7, 8.5], "optB88-vdW": [-0.24, 0.76, 6.2, 7.4, 8.3], "RPBE": [-0.24, 0.77, 6.1, 7.3, 8.2], "bonds_at_the_saddle": "C–H 1.43 Å", "log10_prefactor": 14.1}, {"step": "CH* → C* + H*", "times": "2", "rev-vdW-DF2": [-0.18, 0.76, 6.0, 7.2, 8.1], "r²SCAN+rVV10": [-0.26, 0.78, 5.8, 7.1, 8.0], "optB88-vdW": [-0.19, 0.8, 5.6, 6.9, 7.9], "RPBE": [-0.2, 0.76, 6.0, 7.2, 8.1], "bonds_at_the_saddle": "C–H 1.55 Å", "log10_prefactor": 13.9}, {"step": "2 H* → H2*", "times": "6", "rev-vdW-DF2": [1.09, 1.13, 1.6, 3.8, 5.3], "r²SCAN+rVV10": [1.22, 1.23, 0.1, 2.6, 4.3], "optB88-vdW": [1.1, 1.15, 1.4, 3.6, 5.1], "RPBE": [1.1, 1.13, 1.5, 3.7, 5.2], "bonds_at_the_saddle": "H–H 1.11 Å", "log10_prefactor": 13.7}, {"step": "H2* → H2(g)", "times": "6", "rev-vdW-DF2": [0.44, 0.44, 10.3, 11.0, 11.5], "r²SCAN+rVV10": [0.57, 0.57, 8.9, 9.9, 10.5], "optB88-vdW": [0.41, 0.41, 10.6, 11.3, 11.8], "RPBE": [0.27, 0.27, 12.1, 12.5, 12.8], "log10_prefactor": 14.9}, {"step": "Mo* → Mo(s)", "reaction_energy_eV": {"rev-vdW-DF2": -0.52, "r²SCAN+rVV10": -0.58, "optB88-vdW": -0.5, "RPBE": -0.5}}]}, {"dose": "H2O", "sum": "20 H2O(g) + 4 C2* + 2 C* → 10 CO2(g) + 20 H2(g)", "steps": [{"step": "H2O(g) → H2O*", "times": "20", "rev-vdW-DF2": [-0.85, 0.0, 5.3, 5.2, 5.2], "r²SCAN+rVV10": [-0.98, 0.0, 5.3, 5.2, 5.2], "optB88-vdW": [-0.85, 0.0, 5.3, 5.2, 5.2], "RPBE": [-0.47, 0.0, 5.3, 5.2, 5.2]}, {"step": "CCO* → CO* + C*", "times": "4", "rev-vdW-DF2": [0.04, 0.85, 4.3, 5.8, 6.9], "r²SCAN+rVV10": [0.06, 0.98, 2.9, 4.7, 6.0], "optB88-vdW": [0.04, 0.85, 4.3, 5.8, 6.9], "RPBE": [0.0, 0.85, 4.3, 5.9, 6.9], "bonds_at_the_saddle": "C–C 1.98 Å", "log10_prefactor": 13.3}, {"step": "CO2* → CO2(g)", "times": "10", "rev-vdW-DF2": [2.07, 2.07, -5.6, -1.8, 0.9], "r²SCAN+rVV10": [2.34, 2.34, -8.4, -4.1, -1.1], "optB88-vdW": [2.05, 2.05, -5.3, -1.5, 1.1], "RPBE": [1.08, 1.08, 5.0, 7.0, 8.3], "log10_prefactor": 16.5}, {"step": "C2* + O* → CCO*", "times": "4", "rev-vdW-DF2": [1.62, 1.89, -7.2, -3.7, -1.3], "r²SCAN+rVV10": [1.78, 2.08, -9.2, -5.4, -2.7], "optB88-vdW": [1.64, 1.9, -7.4, -3.8, -1.4], "RPBE": [1.56, 1.85, -6.9, -3.4, -1.0], "bonds_at_the_saddle": "C–O 1.71 Å", "log10_prefactor": 12.9}, {"step": "H2* → H2(g)", "times": "20", "values": "as above"}, {"step": "H2O* + O* → 2 OH*", "times": "20", "note": "Its lowest proposed path had no saddle. Any further barrier is the height of a pose on that path over the lowest one.", "rev-vdW-DF2": [-0.94, 0.0, 12.7, 12.5, 12.3], "r²SCAN+rVV10": [-1.05, 0.0, 12.7, 12.5, 12.3], "optB88-vdW": [-0.99, 0.0, 12.7, 12.5, 12.3], "RPBE": [-1.0, 0.22, 9.8, 10.1, 10.3], "log10_prefactor": 12.5}, {"step": "OH* → H* + O*", "times": "40", "rev-vdW-DF2": [-0.78, 0.82, 5.7, 7.0, 7.9], "r²SCAN+rVV10": [-0.85, 0.89, 4.9, 6.3, 7.3], "optB88-vdW": [-0.78, 0.89, 5.0, 6.4, 7.3], "RPBE": [-0.66, 1.02, 3.6, 5.2, 6.3], "bonds_at_the_saddle": "O–H 1.29 Å", "log10_prefactor": 14.1}, {"step": "C* + O* → CO*", "times": "6", "rev-vdW-DF2": [1.35, 1.9, -6.9, -3.4, -0.9], "r²SCAN+rVV10": [1.5, 2.06, -8.6, -4.8, -2.1], "optB88-vdW": [1.36, 1.9, -6.9, -3.4, -0.9], "RPBE": [1.21, 1.83, -6.2, -2.8, -0.4], "bonds_at_the_saddle": "C–O 1.81 Å", "log10_prefactor": 13.3}, {"step": "CO* + O* → CO2*", "times": "10", "rev-vdW-DF2": [1.21, 1.62, -5.1, -2.0, 0.1], "r²SCAN+rVV10": [1.28, 1.73, -6.2, -3.0, -0.7], "optB88-vdW": [1.2, 1.6, -4.9, -1.9, 0.2], "RPBE": [1.24, 1.69, -5.8, -2.6, -0.4], "bonds_at_the_saddle": "C–O 1.65 Å", "log10_prefactor": 12.2}, {"step": "2 H* → H2*", "times": "20", "values": "as above"}]}]}, "competing_reactions": {"fastest_steps_of_each_reactant_and_ligand": {"MoH2Cp2*": [{"step": "MoH2Cp2* → MoHCp2* + H*", "rev-vdW-DF2": [-1.11, 0.08, 12.9, 12.9, 12.9], "r²SCAN+rVV10": [-1.23, 0.06, 13.0, 13.0, 13.0], "optB88-vdW": [-1.01, 0.16, 11.9, 12.1, 12.2], "RPBE": [-0.83, 0.1, 12.6, 12.6, 12.7], "bonds_at_the_saddle": "Mo–H 2.17 Å", "log10_prefactor": 13.5}, {"step": "MoH2Cp2* → MoH2(Cp)* + (Cp)*", "values": "as above"}, {"step": "MoH2Cp2* → MoH2(cyclo[CCHCHCHCH])(Cp)* + H*", "rev-vdW-DF2": [-1.48, 0.39, 9.5, 9.9, 10.2], "r²SCAN+rVV10": [-1.65, 0.44, 9.0, 9.5, 9.8], "optB88-vdW": [-1.28, 0.57, 7.5, 8.3, 8.8], "RPBE": [-0.88, 0.81, 5.0, 6.2, 7.0], "bonds_at_the_saddle": "C–H 1.58 Å", "log10_prefactor": 13.3}, {"step": "MoH2Cp2* → MoH2Cp2(g)", "rev-vdW-DF2": [4.55, 4.55, -32.3, -23.6, -17.6], "r²SCAN+rVV10": [5.07, 5.07, -37.7, -28.1, -21.4], "optB88-vdW": [4.32, 4.32, -29.7, -21.5, -15.8], "RPBE": [2.2, 2.2, -7.2, -2.9, 0.0], "log10_prefactor": 16.4}], "H2O*": [{"step": "H2O* + O* → 2 OH*", "values": "as above"}, {"step": "H2O* → OH* + H*", "rev-vdW-DF2": [-1.72, 0.36, 10.4, 10.7, 11.0], "r²SCAN+rVV10": [-1.91, 0.39, 10.0, 10.4, 10.7], "optB88-vdW": [-1.76, 0.38, 10.2, 10.5, 10.8], "RPBE": [-1.67, 0.54, 8.5, 9.2, 9.7], "bonds_at_the_saddle": "O–H 1.29 Å", "log10_prefactor": 13.9}, {"step": "H2O* → H2O(g)", "rev-vdW-DF2": [0.85, 0.85, 6.8, 8.2, 9.1], "r²SCAN+rVV10": [0.98, 0.98, 5.4, 7.1, 8.2], "optB88-vdW": [0.85, 0.85, 6.8, 8.2, 9.2], "RPBE": [0.47, 0.47, 10.8, 11.5, 12.0], "log10_prefactor": 15.7}], "(Cp)*": [{"step": "(Cp)* → cyclo[CCHCHCHCH]* + H*", "values": "as above"}]}, "the_precursor_alone": {"about": "One dose and purge of the precursor on the clean face at 400 °C, in rev-vdW-DF2's simulation.", "gases_given_off_less_taken_up_per_nm2": {"H2(g)": 7.7, "MoH2Cp2(g)": -1.3}, "left_on_each_nm2": {"C2*": 5.4, "C*": 2.0}, "one_of_its_routes": "MoH2Cp2(g) → Mo(s) + 6 H2(g) + 4 C2* + 2 C*", "steps": [{"step": "MoH2Cp2(g) → MoH2Cp2*", "values": "as above"}, {"step": "MoH2Cp2* → MoHCp2* + H*", "values": "as above"}, {"step": "MoHCp2* → MoCp2* + H*", "rev-vdW-DF2": [-0.3, 0.05, 12.5, 12.5, 12.6], "r²SCAN+rVV10": [-0.4, 0.05, 12.5, 12.5, 12.6], "optB88-vdW": [-0.3, 0.04, 12.6, 12.6, 12.6], "RPBE": [-0.33, 0.03, 12.6, 12.6, 12.7], "bonds_at_the_saddle": "Mo–H 2.43 Å", "log10_prefactor": 12.9}, {"step": "MoCp2* → Mo(Cp)* + (Cp)*", "rev-vdW-DF2": [-0.48, 0.27, 10.6, 11.0, 11.3], "r²SCAN+rVV10": [-0.46, 0.29, 10.4, 10.8, 11.2], "optB88-vdW": [-0.51, 0.29, 10.3, 10.8, 11.1], "RPBE": [-0.66, 0.31, 10.2, 10.7, 11.0], "bonds_at_the_saddle": "Mo–C 3.16 Å", "log10_prefactor": 13.4}, {"step": "Mo(Cp)* → Mo(cyclo[CCHCHCHCH])* + H*", "values": "as above"}, {"step": "Mo(cyclo[CCHCHCHCH])* → Mo* + cyclo[CCHCHCHCH]*", "values": "as above"}, {"step": "(Cp)* → cyclo[CCHCHCHCH]* + H*", "values": "as above"}, {"step": "cyclo[CCHCHCHCH]* → CHCHCHCHC*", "times": "2", "values": "as above"}, {"step": "CHCHCHCHC* → CHCHC* + C2H2*", "times": "2", "values": "as above"}, {"step": "CHCHC* → CHC* + CH*", "times": "2", "values": "as above"}, {"step": "C2H2* → CHC* + H*", "times": "2", "values": "as above"}, {"step": "CHC* → C2* + H*", "times": "4", "values": "as above"}, {"step": "CH* → C* + H*", "times": "2", "values": "as above"}, {"step": "2 H* → H2*", "times": "6", "values": "as above"}, {"step": "H2* → H2(g)", "times": "6", "values": "as above"}, {"step": "Mo* → Mo(s)", "values": "as above"}]}, "by_thermodynamics": {"about": "Each reactant's most favourable overall reaction by itself or with the film, whatever its rate, among the calculated solids and this network's gases, by rev-vdW-DF2's free energy at 300 °C.", "MoH2Cp2": {"reaction": "19 Mo(s) + MoH2Cp2(g) → 10 Mo2C(s) + 6 H2(g)", "electronic energy, and free energy at 200, 300 and 400 °C with each gas at 1 bar, in eV": {"rev-vdW-DF2": [-7.08, -11.15, -11.71, -12.3], "r²SCAN+rVV10": [-6.01, -10.07, -10.64, -11.23], "optB88-vdW": [-6.64, -10.7, -11.27, -11.86], "RPBE": [-4.25, -8.32, -8.88, -9.47]}, "agreement": "The functionals agree on the sign at 300 °C, where they differ by up to 2.83 eV, or 27% of its mean size."}, "H2O": {"reaction": "1/2 Mo(s) + H2O(g) → 1/2 MoO2(s) + H2(g)", "electronic energy, and free energy at 200, 300 and 400 °C with each gas at 1 bar, in eV": {"rev-vdW-DF2": [-0.71, -0.67, -0.63, -0.59], "r²SCAN+rVV10": [-0.76, -0.72, -0.67, -0.63], "optB88-vdW": [-0.9, -0.86, -0.81, -0.77], "RPBE": [-0.23, -0.19, -0.15, -0.11]}, "agreement": "The functionals agree on the sign at 300 °C, where they differ by up to 0.66 eV, or 117% of its mean size."}}, "decomposition_in_the_gas": {"method": "Single points in Gaussian bases in our DFT code, on PBE0-D3(BJ) structures, for the single steps that a search with the learned potential OrbMol-v2 found likeliest. Saddles have transition-state theory's rates, and bonds that break without one a ceiling, from rejoining at every collision. The rates are for 10 Pa of the vapour in 100 Pa of N2, and are forward ones alone, so less is lost where the products rejoin. Surfaces, chains and routes of several steps aren't counted, and can be far faster. Against 5 measured rates of silanes' and aluminium alkyls' eliminations at high pressure, the rates were off by a mean factor of 18.1 in ωB97M-V, 19.8 in PBE0-D3(BJ) and 86.0 in r²SCAN-D4. As free-energy barriers, in ωB97M-V, 8 differences between them of over 0.2 eV (0.68 on average) were 29% off, and 100% had the right sign. So ωB97M-V missed our pass mark (tenfold, with differences under 50% off and 85% right in sign). No transition metal's rate was checked, nor the slowing at low pressure. These rates aren't in the simulation.", "MoH2Cp2": {"fastest_at_400_°C": "MoH2Cp2 → MoCp2 + H2", "doubts": ["Some of these results are doubtful; see the notes after them."], "log10 of a ceiling on the calculated channels' forward rate per second at 200, 300 and 400 °C": {"ωB97M-V": [-1.3, 1.6, 3.7], "PBE0-D3(BJ)": [-1.9, 1.2, 3.3], "r²SCAN-D4": [-2.4, 0.8, 3.0], "ωB97M(2)": [-4.0, -0.6, 1.8]}, "notes_on_the_results": {"doubts": ["The fastest channel, MoH2Cp2 → MoCp2 + H2, needs a change of spin, so its real rate may be lower by many powers of ten.", "CCSD(T)'s barrier of MoH2Cp2 → MoCp2 + H2 isn't given, as its restricted orbitals can't hold opposed spins."]}}, "H2O": {"fastest_at_400_°C": "H2O → OH + H", "log10 of a ceiling on the calculated channels' forward rate per second at 200, 300 and 400 °C": {"ωB97M-V": [-45.4, -36.0, -29.4], "PBE0-D3(BJ)": [-44.1, -35.0, -28.5], "r²SCAN-D4": [-44.1, -34.9, -28.5], "ωB97M(2)": [-45.7, -36.3, -29.6], "CCSD(T)": [-45.7, -36.3, -29.6]}}}}, "simulated_growth": {"about": "Simulated every 25 °C. Growth is the metal's atoms a nm² in the last cycle, and counts from 0.15. It's unlimited, as in chemical vapour deposition, if it's over 30 or if a dose of the precursor by itself still deposits over a quarter as much after 200 to 1,900 s of it, on the shared steps, which lack any traps or routes that this cycle's add. That deposit may then still be changing, by tenfold or more. What one reactant deposits otherwise is named at about that share, and etching is a net loss of the metal. Such rates assume an endless supply of gas. Self-limited growth needn't be saturated, since the cycle may clear the residues that stop a reactant by itself. A window is where growth is self-limited, the metal's share of the deposit is within 9 at.% of the film's, the precursor doesn't go on depositing with its residues, and no foreign solid is named. One is named only if it's favoured at the end of every dose (in unlimited growth, of the precursor's), among the elements and the incomplete set of compounds, nearly all binary, that were calculated. The face also has to hold over one atom a nm² of each of its foreign elements, even if only in whole ligands, so a solid may be favoured within a window too. Of several, the one that gains most for each of its atoms is named, though another may be more stable. All four functionals put every checked deposition from a halide, a carbonyl or RuO4 too far uphill, by about half of its enthalpy's mean size, so a lack of growth, or etching, may be false even where they agree.", "doubt": "In the model all sites are alike, and each fragment and top has the best place that was found, so on this face every site can act as the step's edge, and the terraces have no paths of their own. As the precursor lands, a ligand already lets go of much of its hold on the metal, so its binding includes that, and its first barriers aren't those of the whole molecule. Whether a search finds such a form is partly chance, and can make similar precursors' binding differ by over 2 eV. The precursor's carbon has no sink in the model's main runs, so any that stays shuts the face, and limits the growth by assumption. A lack of deposition by the precursor alone, or a window's upper end, is therefore no sign that it's stable. In the other limit, if its carbon can also become graphite with no barrier, which may be too easy, the precursor alone first goes on depositing at 150 °C in rev-vdW-DF2. Only bare C atoms and chains become graphite, so any other fragments can jam the face, and delay that by over 100 K. Near or below the simulated amounts of C* and O*, DFT's layers rebuild the face or react, so their saturation is unsure, and a real face may go on reacting. Whether rev-vdW-DF2 has a window rests on which adsorbates are assumed to crowd each other.", "rev-vdW-DF2": {"outcomes": {"50 to 200 °C": "no growth of Mo, with solid C favoured", "225 °C": "self-limited growth, with solid MoC favoured", "250 to 300 °C": "self-limited growth, with solid Mo2C favoured", "325 to 650 °C": "self-limited growth"}, "°C": [100, 150, 200, 250, 300, 350, 400], "Mo in a cycle": [0, 0.0069, 0.093, 0.57, 1.3, 1.6, 1.7], "Mo from the precursor alone, with no sink for its carbon": [0, 0, 0, 0, 0, 0, 0], "Mo from the precursor alone, if its residues can form solids, and its carbon graphite, with no barrier": [0, 3.0, 3.3, 12, 180, 140000, 130000], "C left in broken ligands by its first dose": [15, 16, 16, 16, 15, 13, 13], "at_200_°C_where_the_cycles_give_no_growth": {"left_on_each_nm2": {"O*": 16, "C*": 9.5, "H*": 1.4}, "most_limiting_step": "H2O* + O* → 2 OH*, in the dose and purge of H2O. Its barrier on the bare face is 0.00 eV. Made ten times faster both ways, it raises the growth a few cycles later from 0.093 to 0.21, the most of 17 tried that pile up no residue. Over the last 20 of 200 more cycles the mean growth is 0.21 with that haste, and 0.093 without."}}, "r²SCAN+rVV10": {"outcomes": {"50 °C": "no growth of Mo, with solid MoO2 favoured", "75 to 225 °C": "no growth of Mo, with solid C favoured", "250 °C": "self-limited growth, with solid MoC favoured", "275 to 325 °C": "self-limited growth, with solid MoO2 favoured", "350 to 650 °C": "self-limited growth"}, "°C": [100, 150, 200, 250, 300, 350, 400], "Mo in a cycle": [0, 0, 0.028, 0.23, 1.3, 1.6, 1.8], "Mo from the precursor alone, with no sink for its carbon": [0, 0, 0, 0, 0, 0, 0], "Mo from the precursor alone, if its residues can form solids, and its carbon graphite, with no barrier": [0, 0, 3.0, 3.3, 10, 110, 1100], "C left in broken ligands by its first dose": [15, 16, 16, 16, 15, 14, 13], "at_225_°C_where_the_cycles_give_no_growth": {"left_on_each_nm2": {"O*": 17, "C*": 9.3, "H*": 7.7, "CHCHC*": 0.13}, "most_limiting_step": "C* + O* → CO*, in the dose and purge of H2O. Its barrier on the bare face is 2.06 eV. Made ten times faster both ways, it raises the growth a few cycles later from 0.093 to 0.23, the most of 18 tried that pile up no residue. Over the last 20 of 200 more cycles the mean growth is 0.23 with that haste, and 0.093 without."}}, "optB88-vdW": {"outcomes": {"50 °C": "no growth of Mo, with solid MoO2 favoured", "75 to 200 °C": "no growth of Mo, with solid C favoured", "225 to 250 °C": "self-limited growth, with solid MoO2 favoured", "275 to 300 °C": "self-limited growth, with solid Mo2C favoured", "325 to 650 °C": "self-limited growth"}, "°C": [100, 150, 200, 250, 300, 350, 400], "Mo in a cycle": [0.0091, 0.0055, 0.092, 0.77, 1.6, 1.9, 1.8], "Mo from the precursor alone, with no sink for its carbon": [0.021, 0, 0, 0, 0, 0, 0], "Mo from the precursor alone, if its residues can form solids, and its carbon graphite, with no barrier": [0.0068, 0, 3.0, 3.6, 17, 210, 2000], "C left in broken ligands by its first dose": [10, 16, 16, 16, 16, 16, 15], "at_200_°C_where_the_cycles_give_no_growth": {"left_on_each_nm2": {"O*": 17, "C*": 8.7, "H*": 0.93, "CHCHC*": 0.25}, "most_limiting_step": "C* + O* → CO*, in the dose and purge of H2O. Its barrier on the bare face is 1.90 eV. Made ten times faster both ways, it raises the growth a few cycles later from 0.092 to 0.25, the most of 18 tried that pile up no residue. Over the last 20 of 200 more cycles the mean growth is 0.25 with that haste, and 0.092 without."}}, "RPBE": {"outcomes": {"50 °C": "no growth of Mo", "75 to 150 °C": "no growth of Mo, with solid Mo2C favoured", "175 to 225 °C": "no growth of Mo, with solid C favoured", "250 to 300 °C": "no growth of Mo, with solid Mo2C favoured", "325 to 375 °C": "self-limited growth, with solid Mo2C favoured", "400 to 650 °C": "self-limited growth"}, "°C": [100, 150, 200, 250, 300, 350, 400], "Mo in a cycle": [0, 0, 0, 0.0067, 0.091, 0.47, 1.4], "Mo from the precursor alone, with no sink for its carbon": [0, 0, 0, 0, 0, 0, 0], "Mo from the precursor alone, if its residues can form solids, and its carbon graphite, with no barrier": [0, 0, 0.043, 1.0, 6.6, 67, 500], "C left in broken ligands by its first dose": [12, 12, 13, 12, 12, 12, 12], "at_300_°C_where_the_cycles_give_no_growth": {"left_on_each_nm2": {"O*": 10, "C*": 7.9, "C2*": 0.37}, "most_limiting_step": "H2O* + O* → 2 OH*, in the dose and purge of H2O. Its barrier on the bare face is 0.22 eV. Made ten times faster both ways, it raises the growth a few cycles later from 0.091 to 0.24, the most of 22 tried that pile up no residue. Over the last 20 of 200 more cycles the mean growth is 0.24 with that haste, and 0.091 without."}}, "rev-vdW-DF2, if every adsorbate crowds every other": {"50 °C": "no growth of Mo, with solid MoC favoured", "75 to 100 °C": "no growth of Mo, with solid MoO2 favoured", "125 to 225 °C": "no growth of Mo, with solid C favoured", "250 to 375 °C": "no growth of Mo, with solid MoO2 favoured", "400 to 500 °C": "no growth of Mo, with solid C favoured", "525 °C": "self-limited growth, with solid C favoured", "550 to 650 °C": "no growth of Mo, with solid MoO2 favoured"}}, "one_simulated_cycle": {"about": "Cycle 4 of rev-vdW-DF2's simulation at 375 °C, on each nm². Only the largest amounts are given.", "doses": [{"dose": "MoH2Cp2", "gases_given_off_less_taken_up": {"H2(g)": 9.8, "CO(g)": 3.7, "MoH2Cp2(g)": -1.6, "CO2(g)": 0.68}, "left_after_its_purge": {"O*": 12, "C2*": 4.6, "C*": 2.8}}, {"dose": "H2O", "gases_given_off_less_taken_up": {"H2O(g)": -26, "H2(g)": 26, "CO2(g)": 9.5, "CO(g)": 2.5}, "left_after_its_purge": {"O*": 17}}]}, "simulated_window_up_to_400_°C": {"rev-vdW-DF2": "325 to 400 °C", "r²SCAN+rVV10": "350 to 400 °C", "optB88-vdW": "325 to 400 °C", "RPBE": "400 °C", "agreement": "All have one, and share 400 °C.", "rev-vdW-DF2, if every adsorbate crowds every other": "none", "rev-vdW-DF2, if the steps whose tops weren't found have no barrier": "325 to 400 °C", "what the precursor's own deposition leaves of each window if its carbon can also become graphite with no barrier": {"rev-vdW-DF2": "none", "r²SCAN+rVV10": "none", "optB88-vdW": "none", "RPBE": "none"}, "caveat": "Within rev-vdW-DF2's window, a long dose of the precursor by itself favours solid C. It might go on decomposing on that solid, which the model can't show, so a real window may end far lower.", "solids_within_a_cycle": "At 375 °C rev-vdW-DF2 favours solid C after MoH2Cp2, by 0.64 eV an atom; and MoO2 after H2O, by 0.38 eV an atom. The model keeps such atoms on top, for another dose to remove, so a real film may be less pure, or that solid.", "self-limited growth, without the window's other conditions": {"rev-vdW-DF2": "225 to 400 °C", "r²SCAN+rVV10": "250 to 400 °C", "optB88-vdW": "225 to 400 °C", "RPBE": "325 to 400 °C"}}}